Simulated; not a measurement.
{"formula": "Na2PuSnS4", "space_group": "P2/m", "property": "plasma frequency and Fermi velocity", "method": {"name": "r²SCAN", "program": "The DFT code and BoltzTraP2 26.3.1", "known_error": "In our tests on 28 metals, its plasma frequencies missed the measured ones by 13% in the median and were mostly too high, most of all in the magnets Fe and FeSn, at 1.7 and 2.6 times the measured."}, "notes": ["BoltzTraP2 interpolated the bands from 433 irreducible k-points. The sums over the Fermi surface are at 300 K, without spin–orbit coupling. The plasma frequency is Drude's, unscreened. All electrons are taken to have one mean free path λ, which isn't calculated. Correlations that make electrons heavier are left out.", "In reality an actinide's 5f bands are much changed by spin–orbit coupling and by correlation, which are left out, so these figures are only a rough guide wherever those bands reach the Fermi level.", "These are the figures of the magnetic order that is given, and can change much with that order.", "The remaining notes are on the crystal's structure and ground state.", "A partly filled 5f shell has several states in r²SCAN, and a calculation can end in one that is up to 0.1 eV per atom above the lowest, with another gap and another ranking of the magnetic orders.", "r²SCAN puts the filled 5f levels of plutonium too high and the empty ones too low, which can close a gap.", "r²SCAN can give a metal moments that are too large, or that the real one lacks, and can choose the wrong order."], "caution": "The crystal's structure or ground state is in some doubt; see the notes after the results.", "values": {"plasma_frequency_eV": 2.05, "rms_fermi_velocity_1e5_m_per_s": 3.61, "resistivity_times_mean_free_path_1e-16_ohm_m2": 43.5, "lowest_plasma_frequency_eV": 0.62, "highest_plasma_frequency_eV": 2.85, "resistivity_times_mean_free_path_along_best_axis_1e-16_ohm_m2": 23.8, "resistivity_times_mean_free_path_along_worst_axis_1e-16_ohm_m2": 461}, "structure": {"cell": {"a": 6.964, "b": 4.021, "c": 7.003, "beta": 109.2}, "sites": [["Na", "1a", 0, 0, 0], ["Na", "1f", 0, 0.5, 0.5], ["Pu", "1e", 0.5, 0.5, 0], ["Sn", "1g", 0.5, 0, 0.5], ["S", "2m", 0.271, 0, 0.7523], ["S", "2n", 0.2722, 0.5, 0.2574]], "relaxed_in": "r²SCAN", "starting_structure": "a calculated one from the Alexandria database"}, "ground_state": {"method": "r²SCAN", "program": "dft", "energy_above_hull_meV_per_atom": 47, "magnetic_order": "antiferromagnetic"}, "notes_on_the_results": {"notes": ["The plasma frequency is 2.85 eV along c, 2.01 along b and 0.62 normal to the bc plane, with a root mean square of 2.05. On their own k-mesh, these sums have 0.28 states per eV and atom at the Fermi level.", "The resistivity times λ is 23.8 × 10⁻¹⁶ Ω m² along c, 40.4 along b and 461 normal to the bc plane, with a harmonic mean of 43.5.", "The remaining notes are on the crystal's structure and ground state.", "The ground state's moments on plutonium are the spins alone, without the orbital moments that spin–orbit coupling brings. The real moments on plutonium, and their order, may be quite different, or they may vanish.", "Spin–orbit coupling takes the ground state's density of states at the Fermi level from 0.29 to 0.69 per eV per atom. So large a change may come from a sharp peak, and is then unreliable."]}, "run_times": {"this_property": ["r²SCAN single point with band energies, 5 runs (16 atoms, 245 k-points, spin-polarised): from 1.9 min (bands at 150 k-points) to 4.2 min (bands at 433 k-points) on 16 vCPUs (Intel Xeon), summing to 14 min.", "BoltzTraP2, band interpolation and Boltzmann transport, 3 runs (16 atoms, 8 bands): from 3 s (66 irreducible k-points) to 4 s (433 irreducible k-points) on 4 vCPUs (AMD EPYC), summing to 10 s.", "Together these used 3.8 vCPU-hours."]}}